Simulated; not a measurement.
{"subject": "Diffusion of one Au adatom on Mg(0001)", "series": ["Adatoms on Mg(0001), in which the adatom changes", "Au adatoms on metals' close-packed faces, in which the substrate's metal changes"], "substrate": "The cell has Mg₆₄ and one adatom, in 12.71 × 12.71 Å at 60°, and is 23.2 Å high. It was cut from the hcp crystal (a = 3.177 Å in r²SCAN+rVV10, and r²SCAN+rVV10's c/a of 1.618), with close-packed rows along x, and its lowest 32 atoms are held. The clean slab was relaxed in each semilocal method, also from one random shake, which found nothing lower by over 0.02 eV. No other reconstruction was tried, whatever the real face does.", "method": {"r²SCAN+rVV10": "Plane-wave PAW in the DFT code, with a cutoff of 450 eV (the middle of a smooth one), 3 × 3 k-points centred on Γ, Gaussian smearing of 0.15 eV extrapolated to zero, and a dipole correction. Sites and saddles were run without spin, unless a test of each found a lower magnetic state. Each site and saddle is converged to 0.03 eV/Å on DFT's own forces, and each saddle's DFT curvature along its path is negative or nearly zero, unless a doubt says otherwise. Forces had an SCF tolerance of 1e-6 eV an atom, which is looser than the default. Each energy had the default, and the program's search for lower electronic states.", "PBEsol": "Converged in the same way at its own lattice constant (-0.0%), with a cutoff of 420 eV. Its points began at r²SCAN+rVV10's, and it had no search of its own for other sites or paths.", "RPBE": "Converged in the same way at its own lattice constant (+1.7%), with a cutoff of 420 eV. Its points began at r²SCAN+rVV10's, and it had no search of its own for other sites or paths.", "search": "The learned potential PET-MAD-S v1.6.0, corrected to this case's 26 r²SCAN+rVV10 points, proposed the structures. From 6 unlike places it found 2 sites and traced 1 path between sites, and 4 exchanges with one surface atom, of which DFT followed the lowest if it came within about 0.6 eV of the hops. Every energy here is DFT's, but which sites a saddle joins, and the stability of each point in other directions, rest on that corrected potential.", "left_out": "The energies have no zero-point or thermal part, and no spin–orbit coupling. The cell is neutral, and the surface has no defects but those named."}, "known_errors": ["Against 87 measured barriers on flat faces, mostly of metals, r²SCAN+rVV10's median error is 26% (0.08 eV), more often too high than too low, which misses our mark of 20%. Between cases that share an adatom or a substrate and differ by over 0.1 eV, it has the right order in 169 of 186 pairs, with a mean error of 47% of the mean difference. The measurements have errors too, and those of different laboratories sometimes differ severalfold. On the 67 that all three have, the median errors are 25% in r²SCAN+rVV10, 26% in PBEsol and 19% in RPBE.", "Against 26 measured adsorption energies of metal atoms, nearly all on metals, r²SCAN+rVV10's median error is 26% (0.53 eV; always guessing the measured median gives 15%), and it binds too strongly in 21. That misses our mark of 10%.", "A harder search from other starts, begun on another potential, was made for 24 random cases of this sort. It changed none of 31 barriers by over 0.03 eV, and 2 more had a value in only one of the searches. Rearranged structures are only met by chance, and it met one over 0.1 eV below the usual search's lowest in 1 of those cases. In one its lowest site was 1.6 eV (20%) higher.", "In 15 random cases on flat metals, two more layers with a finer k-mesh and more vacuum changed barriers by a mean of 0.01 eV (2% of their mean size) and at most 0.03 eV, and adsorption energies by a mean of 0.04 eV (1% or less of their mean size) and at most 0.14 eV. In 1 case the larger cell gave no barrier. In one more the two cells' lowest sites were unlike structures, 2.8 eV apart.", "In 11 random cases on flat metals, a wider cell changed barriers by a mean of 0.01 eV (3% of their mean size) and at most 0.07 eV, and adsorption energies by a mean of 0.04 eV (1% of their mean size) and at most 0.11 eV. In one more the two cells' lowest sites were unlike structures, 1.1 eV apart."], "meanings": "An adsorption energy is from the clean slab and the free atom, and is negative where the atom binds. A barrier for hopping is the highest saddle on the lowest route that was found from the adatom's lowest site to a copy of it, less that site's energy. A structure counts as rearranged, and not as a site, if an atom of the slab has left its place, or if the adatom lies over 2 Å below where it would touch the slab from above (by covalent radii). In an exchange the adatom takes a surface atom's place, and that atom becomes the adatom. Its barrier also counts from the lowest site.", "energies_eV": {"barrier for hopping, in the easiest direction": {"r²SCAN+rVV10": 0.039, "PBEsol": 0.021, "RPBE": 0.049}, "barrier for exchange with a surface atom": {"r²SCAN+rVV10": 0.569, "PBEsol": 0.459, "RPBE": 0.555}, "adsorption energy": {"r²SCAN+rVV10": -3.706, "PBEsol": -3.706, "RPBE": -2.965}}, "agreement_between_methods": ["The barrier for hopping spans 0.028 eV among these 3 methods, or 77% of their mean size.", "The adsorption energy spans 0.741 eV among these 3 methods, or 21% of their mean size.", "Of the easiest hop and exchange, the easiest hop is lower in r²SCAN+rVV10, PBEsol and RPBE.", "They agree on the sign of each energy that more than one of them gives."], "rates_per_second": {"about": "At 25, 100, 250 and 400 °C, for crossing one copy of that saddle from the site that its barrier counts from, by transition-state theory with no tunnelling or recrossing. Every method takes r²SCAN+rVV10's prefactors, which treat the adatom alone, on a held slab, as a quantum harmonic oscillator. The prefactors haven't been checked against measurements, and an error of 0.1 eV in a barrier changes a rate 49-fold at 25 °C and 5.6-fold at 400 °C.", "hopping, in the easiest direction": {"prefactor": "1.5e12, 1.5e12, 1.5e12, 1.5e12 (from vibrations of 1.8, 1.8 and 2.6 THz at the site, and 2.3 and 2.6 THz across the saddle)", "note": "The barrier is under 3 kT from 25 °C in r²SCAN+rVV10, PBEsol and RPBE. The motion is then no longer by separate hops, and the rate is only a scale.", "r²SCAN+rVV10": "3.2e11, 4.4e11, 6.2e11, 7.5e11", "PBEsol": "6.5e11, 7.6e11, 9.2e11, 1.0e12", "RPBE": "2.2e11, 3.2e11, 4.9e11, 6.3e11", "fastest_over_slowest": "3, 2.4, 1.9, 1.6"}, "exchange with a surface atom": {"prefactor": "1.5e12, 1.5e12, 1.5e12, 1.5e12 (assumed to be that for hopping in the easiest direction, so these rates may be tenfold off or more)", "r²SCAN+rVV10": "3.5e2, 3.0e4, 4.8e6, 8.0e7", "PBEsol": "2.6e4, 9.3e5, 5.5e7, 5.4e8", "RPBE": "6.1e2, 4.7e4, 6.6e6, 1.0e8", "fastest_over_slowest": "72, 31, 11, 6.7"}}, "routes_in_r²SCAN+rVV10": {"barrier for hopping, in the easiest direction": "Routes of this height span the whole plane. On the corrected potential one of them has 2 moves, of 1.8 and 1.8 Å, and advances by (1.6, -2.8) Å.", "barrier for exchange with a surface atom": "On the corrected potential the Mg atom that is pushed out ends 2.3 Å from where the adatom was."}, "sites_and_saddles_in_r²SCAN+rVV10": {"lowest site": {"place": "an hcp hollow (above an atom of the second layer)", "nearest_neighbours_A": "3 Mg at 2.58", "height_over_the_clean_slab's_outermost_atom_A": 1.6, "most_displaced_atom_of_the_slab": "Mg, by 0.15 Å", "adatom's_Hirshfeld_moment_muB": 0.0, "change_in_the_work_function_eV": 0.02, "atoms_around_the_adatom_A": "Au 0.00 0.00 0.00; Mg -1.69 -0.98 -1.68; Mg 0.00 1.96 -1.68; Mg 1.70 -0.98 -1.68; Mg -3.19 1.84 -1.61; Mg 3.19 1.84 -1.61; Mg 0.00 -3.68 -1.62"}, "saddle of the hop": {"energy_over_the_lowest_site_eV": 0.039, "place": "0.3 Å from a bridge", "nearest_neighbours_A": "2 Mg at 2.53, 1 Mg at 2.72", "height_over_the_clean_slab's_outermost_atom_A": 1.55, "most_displaced_atom_of_the_slab": "Mg, by 0.29 Å", "adatom's_Hirshfeld_moment_muB": 0.0, "change_in_the_work_function_eV": 0.03, "adatom's_rough_share_of_the_motion_along_the_path": 0.69, "atoms_around_the_adatom_A": "Au 0.00 0.00 0.00; Mg -1.22 1.38 -1.74; Mg 0.58 -1.74 -1.74; Mg 2.01 1.16 -1.43; Mg -2.58 -1.49 -1.41; Mg 3.71 -1.57 -1.56; Mg 0.50 4.00 -1.56"}, "saddle of the exchange": {"energy_over_the_lowest_site_eV": 0.569, "nearest_neighbours_A": "1 Mg at 2.50, 1 Mg at 2.52, 1 Mg at 2.64, 1 Mg at 2.89", "height_over_the_clean_slab's_outermost_atom_A": 1.08, "most_displaced_atom_of_the_slab": "Mg, by 1.65 Å, with its neighbours 1 Au at 2.50, 1 Mg at 2.84, 1 Mg at 2.99 Å", "adatom's_Hirshfeld_moment_muB": 0.0, "change_in_the_work_function_eV": -0.03, "adatom's_rough_share_of_the_motion_along_the_path": 0.6, "atoms_around_the_adatom_A": "Au 0.00 0.00 0.00; Mg -2.39 -0.68 0.23; Mg 2.11 -0.39 -1.32; Mg 0.18 2.42 -1.05; Mg 0.06 -2.73 -0.95; Mg 0.14 0.52 -3.63; Mg -3.00 2.29 -1.05"}, "end of the exchange": {"nearest_neighbours_A": "1 Mg at 2.55, 2 Mg at 2.68, 2 Mg at 2.70, 1 Mg at 2.97, 1 Mg at 3.05, 1 Mg at 3.06", "height_over_the_clean_slab's_outermost_atom_A": -0.67, "most_displaced_atom_of_the_slab": "Mg, by 1.62 Å, with its neighbours 1 Au at 2.55, 2 Mg at 3.06 Å", "place": "in the place of the atom that it pushed out", "adatom's_Hirshfeld_moment_muB": 0.0, "change_in_the_work_function_eV": -0.2, "atoms_around_the_adatom_A": "Au 0.00 0.00 0.00; Mg -1.23 0.71 2.11; Mg -0.59 -1.57 -2.09; Mg 1.07 1.30 -2.09; Mg 2.59 0.33 0.69; Mg 1.01 -2.41 0.69; Mg -2.07 1.19 -1.78; Mg 0.80 2.89 0.59; Mg -2.10 -2.14 0.59; Mg 2.56 -1.48 -1.96; Mg -2.31 3.21 0.71; Mg -3.94 0.40 0.71"}, "other site 1": {"energy_over_the_lowest_site_eV": 0.014, "place": "an fcc hollow (above no atom of the second layer)", "nearest_neighbours_A": "3 Mg at 2.58", "height_over_the_clean_slab's_outermost_atom_A": 1.64, "most_displaced_atom_of_the_slab": "Mg, by 0.12 Å", "adatom's_Hirshfeld_moment_muB": 0.0, "change_in_the_work_function_eV": 0.03, "atoms_around_the_adatom_A": "Au 0.00 0.00 0.00; Mg -1.67 0.97 -1.71; Mg 1.68 0.97 -1.71; Mg 0.00 -1.93 -1.71; Mg -3.19 -1.85 -1.64; Mg 0.00 3.69 -1.64; Mg 3.20 -1.85 -1.64"}}, "clean_surface": {"work_function_eV": {"r²SCAN+rVV10": 3.96, "PBEsol": 3.86, "RPBE": 3.73}}, "free_atom": {"moment_muB": {"r²SCAN+rVV10": 1.0, "PBEsol": 1.0, "RPBE": 1.0}}, "run_times": ["r²SCAN+rVV10 relaxation of a bulk metal in the DFT code (2 atoms): 15 s on 8 vCPUs (AMD EPYC).", "r²SCAN+rVV10 relaxation of a clean slab (64 atoms): 142 s on 16 vCPUs (AMD EPYC).", "search for sites and paths on the learned potential PET-MAD-S v1.6.0 (65 atoms): 181 s on 8 vCPUs (AMD EPYC).", "r²SCAN+rVV10 single points that steer the search in the DFT code, 5 runs (65 atoms): 9 to 17 s each on one H100.", "search for sites and paths on the learned potential PET-MAD-S v1.6.0, corrected to the DFT points so far, 3 runs (65 atoms): 129 to 185 s each on 8 vCPUs (AMD EPYC, Intel Xeon).", "r²SCAN+rVV10 points that settle a minimum, and its search for lower states, in the DFT code, 3 runs (65 atoms): 28 to 31 s each on one H100.", "r²SCAN+rVV10 points that settle a saddle, and its search for lower states, in the DFT code, 3 runs (65 atoms): 38 to 56 s each on one H100.", "r²SCAN+rVV10 single point of a clean slab, with the search for lower states, in the DFT code (64 atoms): 157 s on 16 vCPUs (AMD EPYC).", "r²SCAN+rVV10 states of a free atom in the DFT code (1 atoms): 21 s on 8 vCPUs (AMD EPYC).", "r²SCAN+rVV10 single points for the adatom's vibrations in the DFT code, 2 runs (65 atoms): 18 to 20 s each on one H100.", "PBEsol relaxation of a bulk metal in the DFT code (2 atoms): 7 s on 8 vCPUs (AMD EPYC).", "PBEsol relaxation of a clean slab, 2 runs (64 atoms): 26 to 138 s each on 16 vCPUs (AMD EPYC, Intel Xeon).", "PBEsol single point of a clean slab, with the search for lower states, in the DFT code (64 atoms): 162 s on 16 vCPUs (Intel Xeon).", "PBEsol states of a free atom in the DFT code (1 atoms): 10 s on 8 vCPUs (AMD EPYC).", "PBEsol points that settle a minimum, and its search for lower states, in the DFT code, 2 runs (65 atoms): 24 to 26 s each on one H100.", "PBEsol points that settle a saddle, and its search for lower states, in the DFT code, 2 runs (65 atoms): 27 to 31 s each on one H100.", "RPBE relaxation of a bulk metal in the DFT code (2 atoms): 7 s on 8 vCPUs (AMD EPYC).", "RPBE relaxation of a clean slab, 2 runs (64 atoms): 17 to 274 s each on 16 vCPUs (AMD EPYC, Intel Xeon).", "RPBE single point of a clean slab, with the search for lower states, in the DFT code (64 atoms): 136 s on 16 vCPUs (AMD EPYC).", "RPBE states of a free atom in the DFT code (1 atoms): 9 s on 8 vCPUs (AMD EPYC).", "RPBE points that settle a minimum, and its search for lower states, in the DFT code, 2 runs (65 atoms): 34 to 38 s each on one H100.", "RPBE points that settle a saddle, and its search for lower states, in the DFT code, 2 runs (65 atoms): 26 to 38 s each on one H100."]}